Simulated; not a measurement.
{"formula": "BiGaO3", "space_group": "Pnma", "property": "electric field gradients and quadrupole couplings", "method": {"name": "r²SCAN", "program": "dft", "known_error": "In our tests on 74 crystals, 83 quadrupole couplings of various elements lay typically 10% from the measured ones, and within 25% four times in five, though small ones can be far off."}, "notes": ["The gradients are for atoms at rest. Vzz is the tensor's principal value of largest size. A coupling is the size of eQVzz/h, for the isotope's tabulated quadrupole moment Q (Stone, IAEA, INDC(NDS)-0833, 2021, and for Bi arXiv:2503.19488). A site's number counts its element's sites in the structure's order. The gradients are calculated with harder PAW data than usual, which can change the gradients at elements other than Bi by about a tenth.", "Spin–orbit coupling is left out, which can move the gradients at and beside Bi. In our tests it moved some heavy elements' by next to nothing, and Bi's in Bi₂Se₃ by over half.", "The remaining notes are on the crystal's structure and ground state.", "With spin–orbit coupling a gap in r²SCAN is usually too narrow, so it needn't be nearer the real one than the gap without."], "caution": "Some of these results are doubtful; see the notes after them.", "structure": {"cell": {"a": 5.574, "b": 7.742, "c": 5.408}, "sites": [["Bi", "4c", 0.0472, 0.25, 0.493], ["Ga", "4a", 0, 0, 0], ["O", "4c", 0.4769, 0.25, 0.5863], ["O", "8d", 0.2038, 0.5417, 0.7005]], "relaxed_in": "r²SCAN", "starting_structure": "a calculated one from the Open Quantum Materials Database"}, "values": {"sites": {"Bi": {"Vzz_1e21_V_per_m2": -14.3, "asymmetry": 0.12, "Vzz_axis": "at 44° to its shortest bond (to O)", "isotope": "209Bi", "quadrupole_coupling_size_MHz": 145, "highest_NQR_line_MHz": 24.2}, "Ga": {"Vzz_1e21_V_per_m2": 0.34, "asymmetry": 0.96, "isotope": "69Ga", "quadrupole_coupling_size_MHz": 1.4, "highest_NQR_line_MHz": 0.799}, "O1": {"Vzz_1e21_V_per_m2": -3.64, "asymmetry": 0.92, "isotope": "17O", "quadrupole_coupling_size_MHz": 2.26, "highest_NQR_line_MHz": 0.605}, "O2": {"Vzz_1e21_V_per_m2": 4.2, "asymmetry": 0.07, "isotope": "17O", "quadrupole_coupling_size_MHz": 2.6, "highest_NQR_line_MHz": 0.779}}}, "ground_state": {"method": "r²SCAN", "program": "dft", "energy_above_hull_meV_per_atom": 74, "magnetic_order": "none"}, "notes_on_the_results": {"notes": ["Among the atoms of Bi, Vzz lies along 2 different directions.", "By Löwdin's projections, Bi's p orbital along the axis of Vzz holds 0.52 electrons, and the two across it 0.49 each on average. These counts move charge from anions to cations, so they compare only between sites with like neighbours, and to about 0.03 electron. In our tests an imbalance of under 0.2 electron followed the gradient poorly.", "Where the asymmetry is near 1, Vzz's sign and axis say little.", "The remaining notes are on the crystal's structure and ground state.", "Another structure of this formula, a measured one (COD 4002370) in space group Pcca, lies 59 meV per atom below the crystal.", "Without spin–orbit coupling, a wide gap in r²SCAN of an oxide of Bi is typically within about 10% of the measured edge of absorption."]}, "run_times": {"this_property": ["r²SCAN single point with electric field gradients (20 atoms, 180 k-points, 800 eV cutoff): 50 s on 4 vCPUs (AMD EPYC).", "r²SCAN single point (20 atoms, 180 k-points): 31 s on 4 vCPUs (AMD EPYC).", "Together these used 5.4 vCPU-minutes."]}}